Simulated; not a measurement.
{"formula": "Cu2CdSiTeSe3", "space_group": "Cm", "property": "point defect", "of": {"defect": "Tb on Cd's site"}, "method": {"name": "HSE06 supercell at one k-point, with the atoms held where r²SCAN left them after a search in PBEsol, and corrected for its size, with the 4f electrons of Tb held in the core, as many as Tb³⁺ has", "program": "VASP 6.6.1, with our DFT code for the band gap and the permittivities, and pydefect 0.10.1 for the correction", "known_error": "This sort of defect wasn't checked systematically, but donors' levels deeper than 0.1 eV were 0.3 eV from measured ones on average, and anion vacancies' 0.5 eV; any level at which the 4f shell of Tb gains or loses an electron is missing, and so is any charge that needs one."}, "notes": ["Charges from +1 to −1 were calculated, in a supercell of 48 atoms whose images lie 10.7 Å apart. There, at one mean-value k-point, away from Γ, VASP relaxed eleven defect structures with PBEsol, and then, with r²SCAN, the best at each charge that the defect held. A relaxation stops, often at its first step in the second functional, once it is predicted to gain under 4 meV more in the first or 8 meV in the second, and that gain is counted. One that runs out of steps may have up to 50 meV left. The size correction (after Kumagai and Oba) uses a static permittivity of 11.2 to 12.0 by axis.", "The 4f electrons of Tb are held in the core, so any band edge, level or trapping that they would bring is left out.", "Only the nearest neighbours are listed, so longer bonds may be left out.", "A shallow level's depth isn't the hybrid's own, since the model takes its mass and permittivity from the study in r²SCAN.", "The remaining notes are on the crystal's structure and ground state.", "r²SCAN puts Cu's and Ag's filled d levels too high, so such a compound's gap is typically 0.6 to 1.1 eV too narrow, and can close."], "values": {"host_band_gap_eV": 1.37, "stable_charges": [1, 0], "transition_levels": [{"charges": "+1/0", "above_valence_band_eV": 1.36, "below_conduction_band_eV": 0.01, "kind": "shallow donor"}]}, "structure": {"cell": {"a": 8.287, "b": 8.237, "c": 6.878, "beta": 126.03}, "sites": [["Cu", "4b", 0, 0.2373, 0], ["Cd", "2a", 0.4943, 0, 0.4776], ["Si", "2a", 0.9767, 0, 0.4798], ["Te", "2a", 0.3524, 0, 0.7599], ["Se", "2a", 0.8913, 0, 0.7448], ["Se", "4b", 0.3576, 0.2779, 0.2237]], "relaxed_in": "r²SCAN", "starting_structure": "a calculated one from the Open Quantum Materials Database"}, "ground_state": {"method": "r²SCAN", "program": "our DFT code", "energy_above_hull_meV_per_atom": 21, "magnetic_order": "none"}, "notes_on_the_results": {"notes": ["VASP then ran HSE06 on two of the defect's structures and on the perfect cell, with the atoms held. Those are the states that were stable in r²SCAN or might become so, and the hybrid hasn't tested any other charge. The valence-band top is the perfect cell's highest level, moved by r²SCAN's step from its k-point to the true top, and the gap of 1.4 eV is HSE06's by our DFT code. These values leave out spin–orbit coupling, which narrows the ground state's gap by 0.06 eV.", "As the Fermi level rises through the gap, the defect's charge goes from +1 to 0. (+1/0) is shallow: no deeper state of its electron was found, and a hydrogen-like model with a calculated band mass of 0.13 free-electron masses binds it by roughly 0.013 eV. No negative state was found to be stable in the gap.", "Counting from the valence-band top, the study from r²SCAN's energies, in the same gap, has (+1/0) shallow, about 0.013 eV from the conduction-band bottom by a hydrogen-like model.", "At a charge of +1, it has 3 Se at 2.73 to 2.79 Å, 2 Te at 3.19 to 3.43 Å and 2 Cu at 3.21 Å, where Cd had 3 Se at 2.66 to 2.69 Å and 1 Te at 2.80 Å, and lies 0.9 Å off the site."]}, "run_times": {"this_property": ["Our DFT code, r²SCAN single point (8 atoms, 60 k-points): 6 s on 4 vCPUs (AMD EPYC 9R45).", "Our DFT code, HSE06 single point with band energies (8 atoms, 75 k-points, bands at 3 k-points): 87 s on 16 vCPUs (Intel Xeon 6975P-C).", "Our DFT code, r²SCAN single point with band energies (8 atoms, 5×5×5 k-mesh, bands at 4 k-points): 13 s on 4 vCPUs (Intel Xeon 6975P-C).", "Our DFT code, r²SCAN DFPT Γ-point phonons, permittivity and Born charges with their ground state (8 atoms, 200 k-points, further k-points of its own for the field's response): 3.0 min on 16 vCPUs (AMD EPYC).", "pydefect, finite-size charge corrections, 11 runs: 2 to 3 s each on 4 vCPUs (AMD EPYC), summing to 32 s.", "Its runs, timed or not, include those on the perfect crystal, and the semilocal search for the defect's structures."]}}